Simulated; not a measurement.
{"formula": "Al4CO4", "space_group": "Cmc2_1", "property": "elastic stiffness", "method": {"name": "r²SCAN, from the stresses under strains of about 1% with the atoms relaxed, at 0 K", "program": "dft", "known_error": "In our tests of r²SCAN on semiconductors and insulators without moments, the bulk modulus was typically 6% from the measured one (167 crystals), and the shear modulus 4%, mostly too high (57)."}, "notes": ["The constants are the independent ones, in Voigt's notation, with x along a and y in the plane of a and b.", "The first three moduli are a polycrystal's, as Hill's means of Reuss's and Voigt's bounds, and they give the sound speeds and the Debye temperature. The hydrostatic bulk modulus is a single crystal's, in the limit of zero pressure. The minimum conductivity is Cahill's estimate of what vibrations alone would carry in the same solid fully disordered, at high temperature, and isn't the crystal's.", "An elastically stable crystal can still have unstable vibrations.", "The remaining notes are on the crystal's structure and ground state.", "The gap in r²SCAN is typically 20 to 30% too narrow, by our tests."], "values": {"bulk_modulus_GPa": 138, "shear_modulus_GPa": 73.1, "young_modulus_GPa": 186, "poisson_ratio": 0.27, "elastically_stable": true, "elastic_constants_GPa": {"C11": 300, "C12": 99.0, "C13": 101, "C22": 180, "C23": 87.1, "C33": 218, "C44": 90.9, "C55": 78.9, "C66": 65.8}, "density_g_per_cm3": 2.74, "hydrostatic_bulk_modulus_GPa": 134, "bulk_modulus_bounds_GPa": [134, 141], "shear_modulus_bounds_GPa": [71.5, 74.6], "universal_anisotropy_index": 0.27, "bulk_over_shear_modulus": 1.89, "young_moduli_along_x_y_z_GPa": [230, 132, 165], "linear_compressibilities_along_x_y_z_per_TPa": [1.29, 3.6, 2.55], "longitudinal_sound_speed_km_per_s": 9.26, "transverse_sound_speed_km_per_s": 5.16, "mean_sound_speed_km_per_s": 5.75, "debye_temperature_K": 740, "minimum_lattice_thermal_conductivity_W_per_m_K": 2.0}, "structure": {"cell": {"a": 5.737, "b": 8.538, "c": 9.095}, "sites": [["Al", "4a", 0, 0.0619, 0], ["Al", "4a", 0, 0.3986, 0.0804], ["Al", "8b", 0.2288, 0.3359, 0.7904], ["C", "4a", 0, 0.1952, 0.1747], ["O", "4a", 0, 0.1952, 0.8448], ["O", "4a", 0, 0.4419, 0.7008], ["O", "8b", 0.2449, 0.0652, 0.4661]], "relaxed_in": "r²SCAN", "starting_structure": "a measured one from the Crystallography Open Database"}, "ground_state": {"method": "r²SCAN", "program": "dft", "energy_above_hull_meV_per_atom": 0, "magnetic_order": "none"}, "run_times": {"this_property": ["r²SCAN relaxation in a fixed cell for the elastic constants, 7 runs (18 atoms, 96 k-points): from 10 s (3 steps) to 44 s (5 steps) on 16 vCPUs, summing to 2.8 min."]}}